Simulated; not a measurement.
{"formula": "La6Co3Cu", "space_group": "P2_1/m", "property": "orbital make-up of the electronic states", "method": {"name": "r²SCAN, with Löwdin's projections of the states", "program": "our DFT code", "known_error": "In our tests on 61 crystals, our DFT code and VASP agreed within 0.05 eV on a centre and 1 point on a share nine times in ten, but another choice of orbitals often changes a share by 10 to 60% of itself, and typically moves a centre by 0.1 eV, or by 0.3 for an early metal's d and 0.7 for a metal's p."}, "notes": ["Our DFT code projects the states on free atoms' orbitals, made orthogonal by Löwdin's method, and our own script averages over energy, so counts and shares are approximate.", "A shell's centre is the mean energy of the middle 80% of its filled states, over all its element's atoms, and its marks are the means around their 10% and 90% points. Its count includes its share of the bonds, so a formally empty shell has one too.", "Energies are from the Fermi level, and states are counted down to −12 eV, or −17 for La 5d. A shell may have gaps between its marks, so its centre is a mean and needn't be a level. Weight in a distant band can pull a mark far out, and the centre too.", "Densities of states are of both spins, and are converged to about 5%, except beside narrow peaks and in dips. Those at the Fermi level are averaged over about 0.1 eV, so beside a steep edge they take in its tail.", "The rest of the states lies in shells that aren't named, such as most elements' outer s, or in no orbital, as between the atoms. Most metals' empty p shells aren't projected on, so their neighbours' counts and shares take in part of that weight.", "The d shell of La is wide enough to take in part of the neighbours' states, so its weight in the filled states and at the Fermi level can be too high.", "The f shell of La is empty in the free atom, so its count is mixed in from other states, and its weight in the filled states and at the Fermi level depends much on the projection.", "The remaining notes are on the crystal's structure and ground state.", "r²SCAN puts the magnetic metals Cr, Fe and Co too low in energy beside many of their compounds, so one that has been made can seem unstable, most of all where that element is among its competing phases."], "structure": {"cell": {"a": 11.775, "b": 4.012, "c": 12.461, "beta": 112.41}, "sites": [["La", "2e", 0.0486, 0.25, 0.3854], ["La", "2e", 0.2497, 0.25, 0.7861], ["La", "2e", 0.4139, 0.25, 0.5728], ["La", "2e", 0.4298, 0.25, 0.0963], ["La", "2e", 0.741, 0.25, 0.7377], ["La", "2e", 0.9165, 0.25, 0.0706], ["Co", "2e", -0.0031, 0.25, 0.7769], ["Co", "2e", 0.411, 0.25, 0.3353], ["Co", "2e", 0.6712, 0.25, 0.0522], ["Cu", "2e", 0.7949, 0.25, 0.426]], "relaxed_in": "r²SCAN", "starting_structure": "a calculated one from the Alexandria database"}, "values": {"filled_shells": {"La 5d": {"electrons_per_atom": 2.3, "centre_eV": -1.64, "lower_mark_eV": -2.9, "upper_mark_eV": -0.3}, "La 4f": {"electrons_per_atom": 0.2, "centre_eV": -1.36, "lower_mark_eV": -2.3, "upper_mark_eV": -0.3}, "Co 3d": {"electrons_per_atom": 8.0, "centre_eV": -1.53, "lower_mark_eV": -2.1, "upper_mark_eV": -1.1}, "Cu 3d": {"electrons_per_atom": 9.7, "centre_eV": -3.11, "lower_mark_eV": -3.2, "upper_mark_eV": -2.8}}, "states_at_the_fermi_level_per_eV_per_atom": 0.62, "mean_states_per_eV_per_atom_in_ranges_from_the_fermi_level": {"−1.5 to 0 eV": 1.38, "−0.3 to 0 eV": 0.75, "0 to 0.3 eV": 0.76, "0 to 1.5 eV": 1.21}, "shares_at_the_fermi_level_percent": {"La 5d": 63, "Co 3d": 11, "La 4f": 6, "Cu 3d": 1, "the rest": 19}, "states_at_the_fermi_level_per_eV_per_atom_of_its_element": {"La 5d": 0.65, "La 4f": 0.061, "Co 3d": 0.22, "Cu 3d": 0.043}}, "ground_state": {"method": "r²SCAN", "program": "our DFT code", "energy_above_hull_meV_per_atom": 121, "magnetic_order": "none"}, "notes_on_the_results": {"notes": ["Within 1.5 eV of the Fermi level the density of states, per eV and atom and averaged over about 0.1 eV, is highest (3.63) at −1.35 eV. It stays above half of that from −2.12 to −1.12 eV, which reaches beyond those 1.5 eV. Within 1.5 eV of the Fermi level it is lowest (0.49) at −0.55 eV."]}, "run_times": {"this_property": ["Our DFT code, r²SCAN single point with density of states (20 atoms, 108 k-points, 576-point k-mesh for the density of states): 6.4 min on 16 vCPUs (Intel Xeon)."]}}